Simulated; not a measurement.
{"formula": "Sn3(PO4)F3", "space_group": "R3", "property": "orbital make-up of the electronic states", "method": {"name": "r²SCAN, with Löwdin's projections of the states", "program": "our DFT code", "known_error": "In our tests on 61 crystals, our DFT code and VASP agreed within 0.05 eV on a centre and 1 point on a share nine times in ten, but another choice of orbitals often changes a share by 10 to 60% of itself, and typically moves a centre by 0.1 eV, or by 0.3 for an early metal's d and 0.7 for a metal's p."}, "notes": ["Our DFT code projects the states on free atoms' orbitals, made orthogonal by Löwdin's method, and our own script averages over energy, so counts and shares are approximate.", "A shell's centre is the mean energy of the middle 80% of its filled states, over all its element's atoms, and its marks are the means around their 10% and 90% points. Its count includes its share of the bonds, so a formally empty shell has one too.", "What a shell has below the lowest energy that is counted, as in the 2s bands of N, O and F, is left out, so its count can be short.", "Energies are from the valence-band top, and states are counted down to −12 eV, or −17 for Sn 5s. A shell may have gaps between its marks, so its centre is a mean and needn't be a level. Weight in a distant band can pull a mark far out, and the centre too.", "The shares of the highest filled and the lowest empty state are means over any states that are degenerate with them. Those within 0.3 eV can differ, since a flatter band nearby can outweigh that state.", "The rest of the states lies in shells that aren't named, such as most elements' outer s, or in no orbital, as between the atoms.", "These states are calculated without spin–orbit coupling, which would split Sn 5p.", "The remaining notes are on the crystal's structure and ground state.", "The gap in r²SCAN is typically 20 to 30% too narrow, by our tests."], "structure": {"cell": {"a": 11.956, "c": 4.64}, "sites": [["Sn", "9b", 0.0962, 0.5487, 0], ["P", "3a", 0, 0, 0.8362], ["O", "3a", 0, 0, 0.5008], ["O", "9b", 0.0554, 0.1405, 0.9357], ["F", "9b", 0.1316, 0.3967, 0.0546]], "relaxed_in": "r²SCAN", "starting_structure": "a calculated one from the Open Quantum Materials Database"}, "values": {"filled_shells": {"Sn 5s": {"electrons_per_atom": 1.7, "centre_eV": -3.1, "lower_mark_eV": -7.9, "upper_mark_eV": -0.1}, "Sn 5p": {"electrons_per_atom": 1.0, "centre_eV": -3.05, "lower_mark_eV": -6.2, "upper_mark_eV": -0.3}, "P 3p": {"electrons_per_atom": 1.0, "centre_eV": -5.69, "lower_mark_eV": -7.4, "upper_mark_eV": -3.4}, "O 2p": {"electrons_per_atom": 5.0, "centre_eV": -3.5, "lower_mark_eV": -7.2, "upper_mark_eV": -1.2}, "F 2p": {"electrons_per_atom": 5.6, "centre_eV": -4.09, "lower_mark_eV": -6.2, "upper_mark_eV": -2.7}}, "shares_within_0.3_eV_of_the_valence_band_top_percent": {"Sn 5s": 48, "O 2p": 22, "Sn 5p": 16, "F 2p": 12, "the rest": 2}, "shares_within_0.3_eV_of_the_conduction_band_bottom_percent": {"Sn 5p": 75, "F 2p": 5, "Sn 5s": 4, "O 2p": 3, "P 3p": 1, "the rest": 13}, "shares_of_the_highest_filled_state_percent": {"Sn 5s": 47, "O 2p": 22, "Sn 5p": 17, "F 2p": 12, "the rest": 2}, "shares_of_the_lowest_empty_state_percent": {"Sn 5p": 75, "F 2p": 5, "Sn 5s": 4, "O 2p": 3, "P 3p": 1, "the rest": 13}}, "ground_state": {"method": "r²SCAN", "program": "our DFT code", "energy_above_hull_meV_per_atom": 0, "magnetic_order": "none"}, "notes_on_the_results": {"notes": ["The remaining notes are on the crystal's structure and ground state.", "The crystal's relaxation began in space group P1 with 11 atoms in the primitive cell, and ended within 0.03 Å of the higher symmetry of space group R3."]}, "run_times": {"this_property": ["Our DFT code, r²SCAN single point with density of states (11 atoms, 150 k-points, 1,300-point k-mesh for the density of states): 62 s on 16 vCPUs (AMD EPYC)."]}}